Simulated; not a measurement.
{"formula": "IrIn2Sn", "space_group": "Cmcm", "property": "orbital make-up of the electronic states", "method": {"name": "r²SCAN, with Löwdin's projections of the states", "program": "our DFT code", "known_error": "In our tests on 61 crystals, our DFT code and VASP agreed within 0.05 eV on a centre and 1 point on a share nine times in ten, but another choice of orbitals often changes a share by 10 to 60% of itself, and typically moves a centre by 0.1 eV, or by 0.3 for an early metal's d and 0.7 for a metal's p."}, "notes": ["Our DFT code projects the states on free atoms' orbitals, made orthogonal by Löwdin's method, and our own script averages over energy, so counts and shares are approximate.", "A shell's centre is the mean energy of the middle 80% of its filled states, over all its element's atoms, and its marks are the means around their 10% and 90% points. Its count includes its share of the bonds, so a formally empty shell has one too.", "Energies are from the Fermi level, and states are counted down to −12 eV, or −17 for In 5s, In 5p, Sn 5s and Sn 5p. A shell may have gaps between its marks, so its centre is a mean and needn't be a level. Weight in a distant band can pull a mark far out, and the centre too.", "Densities of states are of both spins, and are converged to about 5%, except beside narrow peaks and in dips. Those at the Fermi level are averaged over about 0.1 eV, so beside a steep edge they take in its tail.", "The rest of the states lies in shells that aren't named, such as most elements' outer s, or in no orbital, as between the atoms. Most metals' empty p shells aren't projected on, so their neighbours' counts and shares take in part of that weight.", "These states are calculated without spin–orbit coupling, which would split In 5p, Ir 5d and Sn 5p.", "The remaining notes are on the crystal's structure and ground state.", "r²SCAN puts grey tin, the reference for Sn, about 0.1 eV per atom too far below white tin, the metal (against the real difference in Mehl et al., arXiv:2010.07168). So a metal's formation energy can be about 0.1 eV too high for each Sn atom, as our fit to measured intermetallics also finds, with a wide scatter. That changes its energy above the hull only where elemental Sn is a competing phase."], "structure": {"cell": {"a": 3.974, "b": 9.443, "c": 9.027}, "sites": [["Ir", "4c", 0, 0.2231, 0.25], ["In", "8f", 0, 0.3586, 0.5489], ["Sn", "4c", 0, 0.9295, 0.25]], "relaxed_in": "r²SCAN", "starting_structure": "a calculated one from the Alexandria database"}, "values": {"filled_shells": {"Ir 5d": {"electrons_per_atom": 8.2, "centre_eV": -2.71, "lower_mark_eV": -4.7, "upper_mark_eV": -1.1}, "In 5s": {"electrons_per_atom": 1.1, "centre_eV": -5.8, "lower_mark_eV": -9.5, "upper_mark_eV": -1.8}, "In 5p": {"electrons_per_atom": 2.1, "centre_eV": -3.87, "lower_mark_eV": -8.9, "upper_mark_eV": -0.6}, "Sn 5s": {"electrons_per_atom": 1.5, "centre_eV": -7.17, "lower_mark_eV": -10.0, "upper_mark_eV": -1.9}, "Sn 5p": {"electrons_per_atom": 2.2, "centre_eV": -3.84, "lower_mark_eV": -7.6, "upper_mark_eV": -1.0}}, "states_at_the_fermi_level_per_eV_per_atom": 0.33, "mean_states_per_eV_per_atom_in_ranges_from_the_fermi_level": {"−1.5 to 0 eV": 0.5, "−0.3 to 0 eV": 0.42, "0 to 0.3 eV": 0.27, "0 to 1.5 eV": 0.36}, "shares_at_the_fermi_level_percent": {"In 5p": 39, "Ir 5d": 23, "Sn 5p": 17, "In 5s": 7, "Sn 5s": 6, "the rest": 7}, "states_at_the_fermi_level_per_eV_per_atom_of_its_element": {"Ir 5d": 0.31, "In 5s": 0.046, "In 5p": 0.26, "Sn 5s": 0.084, "Sn 5p": 0.23}}, "ground_state": {"method": "r²SCAN", "program": "our DFT code", "energy_above_hull_meV_per_atom": 124, "magnetic_order": "none"}, "notes_on_the_results": {"notes": ["Within 1.5 eV of the Fermi level the density of states, per eV and atom and averaged over about 0.1 eV, is highest (0.62) at −1.15 eV. Within 1.5 eV of the Fermi level it is lowest (0.21) at +0.45 eV."]}, "run_times": {"this_property": ["Our DFT code, r²SCAN single point with density of states (8 atoms, 400 k-points, 2,592-point k-mesh for the density of states): 29 s on 16 vCPUs (AMD EPYC)."]}}